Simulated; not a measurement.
{"formula": "AlF3", "space_group": "Pm-3m", "property": "dielectric response", "method": {"name": "r²SCAN perturbation theory, at 0 K", "program": "dft", "known_error": "In our tests against measurements, in r²SCAN, electronic permittivities of main-group and closed-shell compounds were typically 4% too high (65 crystals), and static ones under 20 were 4% off (85, mostly measured at room temperature)."}, "notes": ["The indices and the reflectance, at normal incidence, hold well below the gap and above the vibrations, and the polarisability is by Clausius and Mossotti's relation.", "Tensors have x along a and y in the plane of a and b, and a Born tensor is that of the atom at its site's listed position, with a row for each direction of the field.", "The listed frequencies are harmonic, at Γ and transverse, with each degenerate set given once. Stability away from Γ wasn't calculated.", "The remaining notes are on the crystal's structure and ground state.", "A real form can lie above another if it is made at high pressure or temperature. DFT can also misrank two forms, as r²SCAN puts rutile above anatase, and hcp Co above bcc.", "The gap of a halide in r²SCAN is typically 25 to 35% too narrow, by our tests."], "values": {"static_permittivity": 4.61, "electronic_permittivity": 1.85, "ionic_permittivity": 2.76, "refractive_index": 1.36, "principal_refractive_indices": [1.361, 1.361, 1.361], "birefringence": 0.0, "reflectance_below_the_gap": 0.023, "electronic_polarisability_Å3_per_formula_unit": 2.46, "static_permittivity_tensor": [[4.61, 0, 0], [0, 4.61, 0], [0, 0, 4.61]], "electronic_permittivity_tensor": [[1.85, 0, 0], [0, 1.85, 0], [0, 0, 1.85]], "born_charges_e": [{"site": "Al", "mean": 2.98}, {"site": "F", "mean": -0.99, "tensor": [[-1.6, 0, 0], [0, -0.69, 0], [0, 0, -0.69]]}], "infrared_active_frequencies_cm-1": [334, 665], "permittivity_that_each_adds": [2.05, 0.71], "other_optical_frequencies_cm-1": [229], "highest_polar_longitudinal_frequency_cm-1": 814}, "measured": ["Measured on AlF3 (R-3c): refractive index 1.376.", "Measured on AlF3 (R-3c): refractive index 1.385.", "Measured on AlF3 (R-3c): refractive index 1.38 (at 589 nm).", "Measured on AlF3 (R-3c): static permittivity 6."], "structure": {"cell": {"a": 3.596}, "sites": [["Al", "1a", 0, 0, 0], ["F", "3d", 0.5, 0, 0]], "relaxed_in": "r²SCAN", "starting_structure": "a calculated one from the Materials Project"}, "ground_state": {"method": "r²SCAN", "program": "dft", "energy_above_hull_meV_per_atom": 10, "magnetic_order": "none"}, "notes_on_the_results": {"notes": ["Of the 2.76 that the ions add to the mean permittivity, 2.05 comes from the vibration at 334 cm⁻¹ (kinetic energy 55% F and 45% Al) and 0.71 from that at 665 cm⁻¹ (77% F and 23% Al). The polar vibrations' mean frequency, weighted by what each adds and taken over inverse squares, is 371 cm⁻¹.", "The lowest optical vibration's kinetic energy is 100% F, and the highest one's 77% F and 23% Al.", "The structure's symmetry forbids piezoelectricity.", "The remaining notes are on the crystal's structure and ground state.", "The crystal's relaxation began in space group P321 with 12 atoms in the primitive cell, and ended within 0.03 Å of the higher symmetry of space group Pm-3m.", "The crystal lies 10 meV per atom above another structure of this formula, a measured one (COD 1000467) in space group R-3c."]}, "run_times": {"this_property": ["r²SCAN DFPT Γ-point phonons, permittivity and Born charges with their ground state (4 atoms, 256 k-points, 256-point k-mesh for the density and further k-points of its own for the field's response): 6 s on 4 vCPUs (AMD EPYC)."]}}